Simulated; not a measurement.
{"formula": "LiBr", "space_group": "Fm-3m", "property": "relaxed structure and ground state", "method": {"name": "vdW-DF-cx", "program": "VASP 6.6.1", "in_general": "The crystal is relaxed with density functional theory in VASP, a plane-wave PAW code, using vdW-DF-cx, a nonlocal van der Waals functional, with spin. DFT starts from a learned potential's guess (PET-MAD or PET-OMat) where that lies near the starting structure, and from the starting structure too where the guess goes far. A few collinear magnetic orders are tried wherever a moment survives, and the relaxation keeps the starting symmetry unless such an order lowers it. All this is at 0 K, for perfectly ordered crystals, without zero-point energy, spin–orbit coupling or a Hubbard U. VASP gives the energies, forces and stresses, and our own optimiser moves the atoms and the cell, with the stress corrected for the finite cutoff."}, "structure": {"cell": {"a": 5.449}, "sites": [["Li", "4a", 0, 0, 0], ["Br", "4b", 0.5, 0.5, 0.5]], "relaxed_in": "vdW-DF-cx", "starting_structure": "a measured one from the Crystallography Open Database", "before_relaxation": {"space_group": "Fm-3m", "cell": {"a": 5.501}, "sites": [["Li", "4a", 0, 0, 0], ["Br", "4b", 0.5, 0.5, 0.5]]}}, "values": {"volume_Å3_per_atom": 20.22, "density_g_per_cm3": 3.57, "formation_energy_eV_per_atom": -1.593, "band_gap_eV": 5.05, "least_direct_gap_eV": 5.05, "magnetic_order": "none"}, "measured": ["Measured at an unlisted temperature: a = 5.501 Å (Wyckoff, Crystal Structures, volume 1, 1963; COD 9008664). The relaxed volume is 2.8% smaller."], "notes_on_the_results": {"notes": ["Relaxed LiBr: space group Fm-3m, 2 atoms in the primitive cell, 20.22 Å³ per atom, 3.57 g/cm³", "Neighbours: Li has 6 Br at 2.72 Å [LiBr₆ octahedron]. Br has 6 Li at 2.72 Å. The shortest Li–Li distance is 3.85 Å.", "Formation energy: −1.593 eV per atom, from bcc Li (space group Im-3m) and solid Br₂ (space group Cmce).", "Magnetism: no moments survive from a start with parallel spins.", "Band gap (vdW-DF-cx): 5.05 eV, direct, at Γ. The valence bands are as high at a point near k = (0.11, 0.11, 0), to within 0.01 eV. Here k is in the reciprocal axes of the conventional cell."]}, "run_times": {"this_calculation": ["VASP, vdW-DF-cx single point, 2 runs (2 atoms): 8 s (5×5×5 k-mesh, spin-polarised, light settings) and 10 s (8×8×8 k-mesh) on 16 vCPUs.", "The learned potential PET-OMat, finite-difference Hessian to precondition DFT's relaxation (2 atoms): 9 s on 4 vCPUs (AMD EPYC).", "VASP, vdW-DF-cx relaxation (2 atoms, 5×5×5 k-mesh, 2 steps): 9 s on 16 vCPUs (AMD EPYC).", "VASP, vdW-DF-cx single point with band energies (2 atoms, 6×6×6 k-mesh, bands at 77 k-points): 18 s on 16 vCPUs (AMD EPYC).", "Together these used 13 vCPU-minutes."]}}